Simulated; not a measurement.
{"formula": "Sr2PdCu3Sb4", "space_group": "P-4m2", "property": "plasma frequency and Fermi velocity", "method": {"name": "r²SCAN", "program": "The DFT code and BoltzTraP2 26.3.1", "known_error": "In our tests on 28 metals, its plasma frequencies missed the measured ones by 13% in the median and were mostly too high, most of all in the magnets Fe and FeSn, at 1.7 and 2.6 times the measured."}, "notes": ["BoltzTraP2 interpolated the bands from 1470 irreducible k-points. The sums over the Fermi surface are at 300 K, without spin–orbit coupling. The plasma frequency is Drude's, unscreened. All electrons are taken to have one mean free path λ, which isn't calculated. Correlations that make electrons heavier are left out."], "values": {"plasma_frequency_eV": 4.2, "rms_fermi_velocity_1e5_m_per_s": 6.38, "resistivity_times_mean_free_path_1e-16_ohm_m2": 19.5, "lowest_plasma_frequency_eV": 3.09, "highest_plasma_frequency_eV": 4.66, "resistivity_times_mean_free_path_along_best_axis_1e-16_ohm_m2": 16.1, "resistivity_times_mean_free_path_along_worst_axis_1e-16_ohm_m2": 33.2}, "structure": {"cell": {"a": 4.618, "c": 10.638}, "sites": [["Sr", "2g", 0, 0.5, 0.2388], ["Pd", "1a", 0, 0, 0], ["Cu", "1b", 0.5, 0.5, 0], ["Cu", "2g", 0, 0.5, 0.6292], ["Sb", "1c", 0.5, 0.5, 0.5], ["Sb", "1d", 0, 0, 0.5], ["Sb", "2g", 0, 0.5, 0.8706]], "relaxed_in": "r²SCAN", "starting_structure": "a calculated one from the Alexandria database"}, "ground_state": {"method": "r²SCAN", "program": "dft", "energy_above_hull_meV_per_atom": 36, "magnetic_order": "none"}, "notes_on_the_results": {"notes": ["The plasma frequency is 4.66 eV in the ab plane and 3.09 along c, with a root mean square of 4.20. On their own k-mesh, these sums have 0.38 states per eV and atom at the Fermi level.", "The resistivity times λ is 16.1 × 10⁻¹⁶ Ω m² in the ab plane and 33.2 along c, with a harmonic mean of 19.5."]}, "run_times": {"this_property": ["r²SCAN single point with band energies (10 atoms, 196 k-points, bands at 40 k-points): 30 s on 4 vCPUs (AMD EPYC).", "r²SCAN single point with band energies, 9 runs (10 atoms, 196 k-points): from 17 s (bands at 105 k-points) to 44 s (bands at 735 k-points) on 16 vCPUs (AMD EPYC), summing to 5.4 min.", "BoltzTraP2, band interpolation and Boltzmann transport, 5 runs (10 atoms, 6 bands): from 5 s (40 irreducible k-points) to 18 s (1,470 irreducible k-points) on 4 vCPUs (AMD EPYC), summing to 45 s.", "Together these used 92 vCPU-minutes."]}}